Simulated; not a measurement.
{"material": "amorphous Ge₃₆Sb₃₄Te₃₀", "nominal_atomic_percent": {"Ge": 36.0, "Sb": 34.0, "Te": 30.0}, "how_its_cells_were_made": "A learned potential (a NEP) cooled 6 melts of about 100 atoms (starting temperature 1200 K) at 0.7 K/ps, under 0.3 GPa, and another, PET-MAD, annealed them. VASP, in r²SCAN+rVV10 without spin, then relaxed each glass's atoms and volume at 0 K. The melts were cooled under a load, which was chosen to bring six trial glasses near their measured densities. So fast a quench leaves more disorder than a real glass has, and the composition may really crystallise or unmix.", "cell": "Number 2 of 6. One cell's values scatter about the glass's.", "atoms_in_the_cell": {"Ge": 36, "Sb": 34, "Te": 30}, "structure": {"method": "A learned potential's quench, last relaxed in r²SCAN+rVV10 by our DFT code.", "cubic_cell_side_angstrom": 14.622, "positions_angstrom": {"Ge": [[8.66, 3.91, 8.85], [6.62, 9.04, 4.39], [5.03, 7.16, 10.28], [5.4, 11.43, 10.94], [13.25, 6.23, 10.85], [9.43, 2.19, 7.19], [9.38, 12.56, 11.15], [7.32, 7.72, 9.43], [3.16, 11.49, 5.31], [5.96, 14.12, 2.17], [8.59, 6.18, 7.95], [11.85, 0.91, 0.68], [7.37, 7.55, 13.32], [12.78, 0.32, 9.52], [14.22, 7.72, 4.89], [5.08, 7.97, 12.62], [10.34, 0.66, 8.87], [7.68, 10.94, 11.77], [13.64, 0.92, 11.76], [14.52, 7.67, 7.37], [11.56, 0.67, 12.93], [9.52, 1.82, 12.25], [3.69, 1.0, 7.04], [5.18, 2.97, 7.03], [4.06, 11.04, 1.71], [7.89, 7.69, 1.16], [11.15, 12.88, 12.77], [4.73, 4.38, 12.83], [0.31, 2.57, 0.52], [0.13, 6.42, 14.0], [10.07, 7.22, 4.21], [5.15, 1.37, 3.65], [4.8, 13.8, 11.23], [6.37, 0.37, 9.66], [9.67, 14.55, 1.14], [8.63, 0.19, 10.6]], "Sb": [[4.76, 5.53, 6.68], [5.51, 14.53, 13.78], [9.9, 4.35, 11.19], [5.37, 3.79, 2.47], [3.44, 5.16, 4.17], [7.35, 6.39, 5.55], [14.3, 1.65, 7.74], [13.35, 11.51, 12.18], [1.95, 8.05, 3.47], [12.27, 5.63, 13.33], [10.5, 11.27, 9.09], [11.17, 12.82, 4.28], [1.27, 6.3, 11.51], [9.94, 12.03, 0.33], [2.16, 1.41, 9.21], [6.98, 1.61, 5.66], [4.1, 10.37, 13.07], [12.55, 6.19, 3.49], [12.54, 8.56, 1.84], [0.59, 13.63, 12.85], [2.73, 0.68, 4.56], [12.39, 11.84, 1.8], [7.89, 4.12, 3.87], [3.19, 8.43, 8.81], [13.2, 12.28, 9.41], [4.63, 10.93, 8.47], [12.61, 8.27, 9.24], [11.22, 6.53, 7.42], [8.95, 8.55, 11.4], [5.87, 14.0, 7.21], [12.8, 0.63, 4.29], [6.19, 3.03, 9.46], [3.9, 4.71, 10.3], [13.41, 10.27, 5.09]], "Te": [[1.58, 9.12, 11.07], [5.53, 7.8, 2.29], [11.46, 2.78, 5.58], [8.36, 1.96, 0.03], [3.8, 2.22, 13.99], [0.05, 3.23, 12.47], [10.89, 9.26, 6.11], [8.89, 14.4, 3.58], [3.9, 8.85, 5.48], [3.41, 13.62, 0.9], [2.34, 13.37, 10.13], [9.24, 9.38, 2.67], [11.1, 8.14, 14.07], [9.75, 13.26, 7.3], [0.74, 10.27, 7.18], [1.3, 5.63, 7.94], [7.12, 9.79, 7.82], [1.6, 11.03, 3.07], [3.7, 6.39, 14.13], [7.32, 4.9, 13.13], [5.63, 11.94, 3.81], [0.38, 8.8, 0.41], [1.18, 4.98, 1.27], [12.5, 3.22, 1.5], [9.27, 5.53, 1.81], [12.25, 4.2, 9.46], [14.41, 13.9, 6.22], [14.03, 14.06, 1.03], [6.7, 11.13, 14.24], [1.47, 3.18, 4.67]]}}, "density": {"method": "The volume that VASP's r²SCAN+rVV10 gave after the learned potential's quench.", "known_error": "It was about 4% under the measured density in 32 chalcogenide glasses and films.", "g_per_cm3": 5.62}, "thermal_conductivity": {"method": "Calculated by the harmonic theory of Allen and Feldman, in r²SCAN+rVV10 without spin, by our plane-wave PAW DFT code. That relaxed the cell's atoms again at its volume, to 0.003 eV/Å, and found its force constants by perturbation theory, at 300 eV and Γ. They were interpolated to 4×4×4 wavevectors. The long-ranged forces of the Born charges are left out in this cell, where the filled and empty levels at that k-point, which may be a defect's, lie within 0.5 eV, and the levels there are smeared by 0.05 eV. A mode's diffusivity sums its couplings to the others by the heat flux, and we gave that sum's delta function a Gaussian's standard deviation of 0.34 meV, which is four spacings of the lower half of the modes. The modes have Bose–Einstein statistics, and the structure is frozen at every temperature. Anharmonicity, the long free paths of sound waves, any electrons' heat and a film's interfaces are left out.", "known_error": "It usually reads low, and it failed its check on changes. For about 35 chalcogenide glasses and films at room temperature, it gave a median of about 0.75 of the measured value, and 0.6 to 1.15 for eight in ten. Most bulk selenides read about 0.7, as did Ge₂Sb₂Te₅, the best-measured film, while one laboratory's films and two Te-rich glasses mostly read high. It followed the changes among bulk Ge–Ga–Se glasses, but among like tellurides it did worse than assuming none. Other temperatures are unchecked, and many such glasses soften or crystallise below 600 K.", "at_300_k_w_per_m_k": 0.147, "along_x_y_and_z_at_300_k_w_per_m_k": [0.146, 0.138, 0.158], "by_temperature_w_per_m_k": {"100 K": 0.137, "150 K": 0.143, "200 K": 0.145, "250 K": 0.147, "300 K": 0.147, "400 K": 0.148, "500 K": 0.148, "600 K": 0.148}}, "run_times": ["r²SCAN+rVV10 relaxation, perturbation theory and Allen–Feldman sums in our DFT code (100 atoms): 823 s on 16 vCPUs (AMD EPYC)."]}